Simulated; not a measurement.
{"formula": "HfNbMo", "space_group": "I4mm", "property": "optical response and colour of a metal", "method": {"name": "r²SCAN", "program": "dft", "known_error": "In our tests on 21 metals, its reflectance near 633 nm missed the measured one by 4 percentage points in the median, but by 19 to 28 in copper, TiN and AuAl₂, and in an earlier test by 38 in VN."}, "notes": ["The spectrum is that of independent particles, without local fields or spin–orbit coupling. The free electrons' damping isn't calculated, but taken as 0.1 eV. The transitions between bands are smeared by 0.1 eV, and their lifetimes, which would smooth peaks and dips, are left out.", "A reflectance is a flat surface's at normal incidence, and the colour is that of its mirror reflection in daylight. They and ε are means over polarisations. The film is free-standing and has that mean ε, and the sunlight is AM1.5G. The sphere is far smaller than the wavelength, and a value for a range is a mean over photon energy.", "The lowest plasmon is taken as the first energy at which ε₁ rises through zero with an ε₂ under 2, or under 5 if that zero is sharp. The strongest peak of energy loss can lie far higher. Over 8 eV ε₁ often grazes zero, so the plasmon can be many eV wide, and another zero could have counted. Its energy hasn't been tested against measurement."], "values": {"unscreened_plasma_energy_of_free_electrons_eV": 5.35, "least_unscreened_plasma_energy_over_polarisations_eV": 3.87, "polarisation_of_plasmon_and_onset": "across c", "lowest_plasmon_eV": 13.31, "interband_onset_eV": null, "reflectance_percent": {"450 nm": 56, "550 nm": 57, "633 nm": 57, "650 nm": 56}, "permittivity_at_633_nm": {"ε1": 6.1, "ε2": 30}, "interband_ε2": {"0.5 eV": 99, "0.75 eV": 56, "1 eV": 32, "1.25 eV": 20, "1.5 eV": 17, "2 eV": 29, "3 eV": 21, "5 eV": 16}, "colour_CIELAB": {"L*": 80, "a*": 0, "b*": 1, "C*": 1}, "sunlight_absorbed_by_an_opaque_piece_percent": 38, "daylight_through_a_10_nm_film_percent": 16, "width_of_hyperbolic_range_eV": 0.0, "absorption_of_a_small_sphere_in_water_um2_per_um3": {"400 to 700 nm": 10, "700 to 1350 nm": 5.6}, "mean_interband_ε2_from_800_to_2500_nm": 39}, "structure": {"cell": {"a": 3.29, "c": 10.165}, "sites": [["Hf", "2a", 0, 0, 0], ["Nb", "2a", 0, 0, 0.3088], ["Mo", "2a", 0, 0, 0.67]], "relaxed_in": "r²SCAN", "starting_structure": "a calculated one from the Alexandria database"}, "ground_state": {"method": "r²SCAN", "program": "dft", "energy_above_hull_meV_per_atom": 47, "magnetic_order": "none"}, "notes_on_the_results": {"notes": ["The free electrons' plasma energy is 5.35 eV (6.0 across c and 3.9 along c). The plasmon is given for light polarised across c, where the crystal conducts best. That polarisation's ε₁ first rises through zero at 1.48 eV, but with an ε₂ of 18 that is too damped to count as a plasmon. The lowest zero that is sharp, or has little loss, is the plasmon at 13.31 eV.", "Up to 8 eV, the mean ε₂ of the transitions between bands has a local peak of 29 at 2.0 eV. For light polarised across c, the ε₂ of the transitions between bands is already over 1 at 0.3 eV, the lowest energy that is looked at, so no onset is given. A clear window, in which it stays under 1 just above the plasmon, is looked for only where the plasmon lies under 5 eV.", "Between 0.5 and 5 eV, a small sphere of it in water absorbs with its most prominent peak at 1.48 eV, where its cross-section for each volume is 9.0 μm² per μm³ and ε is −2.5 + 17i for the polarisation that absorbs most. By 5 eV that cross-section has risen further, to 32. The sphere's plasmon needs ε₁ near −3.5 and a small ε₂.", "From 3.45 eV to 4.04 eV, ε₁ is negative for one polarisation and positive for another, and that is the widest of several such stretches. But to count as hyperbolic it has to be larger in size than ε₂ in both, and no such range is 0.05 eV wide. Within that stretch it comes nearest at 3.84 eV, where ε is −2.5 + 17i across c and 1.2 + 18i along c.", "The remaining notes are on the crystal's structure and ground state.", "Another structure of this formula, one from Alexandria in space group Imma, lies 43 meV per atom below the crystal."]}, "run_times": {"this_property": ["r²SCAN single point with independent-particle optics (3 atoms, 1,125 k-points, 60 bands, k·p interpolation between the k-points): 72 s on 4 vCPUs (Intel Xeon)."]}}